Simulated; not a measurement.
{"formula": "Zr6CuSn2", "space_group": "P-62m", "property": "electric field gradients and quadrupole couplings", "method": {"name": "r²SCAN", "program": "dft", "known_error": "In our tests on 74 crystals, 83 quadrupole couplings of various elements lay typically 10% from the measured ones, and within 25% four times in five, though small ones can be far off."}, "notes": ["The gradients are for atoms at rest. Vzz is the tensor's principal value of largest size. A coupling is the size of eQVzz/h, for the isotope's tabulated quadrupole moment Q (Stone, IAEA, INDC(NDS)-0833, 2021). A site's number counts its element's sites in the structure's order.", "Spin–orbit coupling is left out, which can move the gradients at and beside Sn. In our tests it moved some heavy elements' by next to nothing, and Bi's in Bi₂Se₃ by over half."], "caution": "Some of these results are doubtful; see the notes after them.", "values": {"sites": {"Zr1": {"Vzz_1e21_V_per_m2": 4.57, "asymmetry": 0.2, "isotope": "91Zr", "quadrupole_coupling_size_MHz": 19.4, "highest_NQR_line_MHz": 5.79}, "Zr2": {"Vzz_1e21_V_per_m2": 1.48, "asymmetry": 0.73, "isotope": "91Zr", "quadrupole_coupling_size_MHz": 6.28, "highest_NQR_line_MHz": 1.74}, "Cu": {"Vzz_1e21_V_per_m2": 4.02, "asymmetry": 0.0, "Vzz_axis": "along c", "isotope": "63Cu", "quadrupole_coupling_size_MHz": 21.4, "highest_NQR_line_MHz": 10.7}, "Sn": {"Vzz_1e21_V_per_m2": 10.4, "asymmetry": 0.0}}}, "structure": {"cell": {"a": 7.834, "c": 3.696}, "sites": [["Zr", "3f", 0.3989, 0, 0], ["Zr", "3g", 0.754, 0, 0.5], ["Cu", "1a", 0, 0, 0], ["Sn", "2d", "1/3", "2/3", 0.5]], "relaxed_in": "r²SCAN", "starting_structure": "a calculated one from the Alexandria database"}, "ground_state": {"method": "r²SCAN", "program": "dft", "energy_above_hull_meV_per_atom": 12, "magnetic_order": "none"}, "notes_on_the_results": {"notes": ["By Löwdin's projections, Cu's d orbitals hold 9.55 electrons, and dxy + dx²−y² − (dxz + dyz)/2 − dz² is +0.04, with z along the axis of Vzz. These counts move charge from anions to cations, so they compare only between sites with like neighbours, and to about 0.03 electron. A positive imbalance makes Vzz more positive, but uneven p orbitals, which aren't counted, often outweigh it.", "At Zr1, Zr2 and Sn, a coarser mesh of k-points may change the gradient by up to a quarter, or by 0.04 × 10²¹ V/m² where it is small."]}, "run_times": {"this_property": ["r²SCAN single point with electric field gradients (9 atoms, 2,662 k-points): 27 s on 16 vCPUs (AMD EPYC).", "r²SCAN single point with electric field gradients (9 atoms, 1,088 k-points): 43 s on 4 vCPUs (AMD EPYC).", "r²SCAN single point (9 atoms, 637 k-points): 37 s on 4 vCPUs (AMD EPYC).", "Together these used 13 vCPU-minutes."]}}